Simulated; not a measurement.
{"material": "PdS₂ on BiTeI", "family": "stacked monolayers of unlike semiconductors", "design": {"first": "BiTeI", "second": "PdS2"}, "what": "The band offsets of one monolayer on another. The barrier for an electron is the second sheet's conduction edge less the first's, and for a hole the first's valence edge less the second's. Where a sheet's two faces are of different elements, the one named last faces the other sheet. A polar sheet's free structure may be given either way up. No sheet's stability was tested. Structures are Cartesian, in Å.", "method": "The programs are VASP 6.6.1 (our patched build r9) and our DFT code, both without spin polarisation. Each free sheet is relaxed in r²SCAN+rVV10 in VASP, within its structure type, after a rough relaxation in PBEsol. Its band edges against the vacuum are from HSE06 in VASP, plus a shift by spin–orbit coupling. Its r²SCAN edges, which are given for comparison, are also VASP's, without the coupling. For BiTeI, the spin–orbit shift is the difference between HSE06's bands with and without the coupling, in our DFT code. That sheet's bands are then interpolated onto a finer k-mesh, with the help of r²SCAN's bands with the coupling, also from our DFT code. The rise in the vacuum level across BiTeI is from HSE06 in VASP, plus what the coupling adds to it in our DFT code's HSE06. For PdS₂, the spin–orbit shift is from r²SCAN in VASP. A slightly strained common cell gives the spacing, the binding and the dipole that joining makes, which is added to the offsets. The stack is relaxed in r²SCAN+rVV10 in VASP, with no dipole correction, and then in our DFT code, with a dipole correction, to forces of 0.03 eV/Å. Its binding and dipole are from single points in r²SCAN+rVV10 in our DFT code, with a dipole correction and without spin–orbit coupling. The common cell stands for a twisted or incommensurate stack, on which the spacing and binding depend. The sheets' mixing of states and screening of each other are left out, as are excitons, and an alloy is one ordered cell. The check against measurements used only VASP, with spin–orbit shifts from r²SCAN, so the steps in our DFT code are untested against measurement.", "check_against_measurements": {"summary": "No barrier for electrons was scored against a measurement in this family. Five between dichalcogenides of Mo, W or Pt were missed by 0.07 eV on average (Baranowski 2017, Li 2021, Catanzaro 2023, Zhao 2024, Zhang 2025). The one that was found for another sheet, from MoS₂ into BN, is converted from two measurements for holes that disagree (Xing 2020, Huberich 2026), and the calculation is 1.3 eV under their mean. The barrier for holes failed its check, mostly through doubtful measurements that it missed by up to 2.8 eV, as from WSe₂ into SnS₂ (Zribi 2019). It was 0.4 to 0.5 eV too small into BN from three dichalcogenides (Ulstrup 2019, Sushko 2020, Magorrian 2022), and 0.4 too large from MoSe₂ into PbI₂ (Xiao 2020). From WS₂ into GaS it is 0.97 eV, against 0.58 for stoichiometric GaS and 0.92 for a sulphur-poor film (Lu 2021). The least change below is a guess from those misses. No binding energy was checked.", "properties": {"barrier for electrons": {"bar": "unchecked", "least_change_taken_as_resolved": "0.6 eV"}}, "failed": {"barrier for holes": "an error in a change of 1.12 eV, against a bar of 0.35 and 1.07 for predicting no change, mostly through three doubtful measurements among nine"}}, "caution": "Some of these results are doubtful; see the notes after them.", "first": {"name": "BiTeI", "formula": "BiTeI", "structure_type": "octahedra, like CdI₂", "edges_against_the_facing_vacuum_eV": {"r2SCAN": {"valence": -6.195, "conduction": -4.311}, "HSE06": {"valence": -6.44, "conduction": -4.316}, "HSE06_with_spin_orbit_shift": {"valence": -6.296, "conduction": -5.323}}, "edges_in_this_cell's_zone": ["0.24 Å⁻¹ from Γ", "0.07 Å⁻¹ from Γ"], "gap_eV": 0.974, "least_direct_gap_eV": 1.144, "vacuum_rise_from_far_to_facing_side_eV": 0.572, "before_relaxing": {"symbols": ["I", "Bi", "Te"], "cell": [[4.3043, 0.0, 0.0], [-2.15215, 3.727633, 0.0], [0.0, 0.0, 17.378938]], "positions": [[0.0, 2.485089, 7.0], [0.0, 0.0, 8.698362], [2.15215, 1.242544, 10.378938]]}, "relaxed": {"symbols": ["I", "Bi", "Te"], "cell": [[4.355657, 0.0, 0.0], [-2.177829, 3.77211, 0.0], [0.0, 0.0, 17.788384]], "positions": [[-0.0, 2.51474, 7.0], [-0.0, 0.0, 9.077752], [2.177829, 1.25737, 10.788384]]}}, "second": {"name": "PdS2", "formula": "PdS2", "structure_type": "pentagons, like PdSe₂", "edges_against_the_facing_vacuum_eV": {"r2SCAN": {"valence": -5.717, "conduction": -4.298}, "HSE06": {"valence": -6.219, "conduction": -3.982}, "HSE06_with_spin_orbit_shift": {"valence": -6.212, "conduction": -3.998}}, "edges_in_this_cell's_zone": ["0.41 Å⁻¹ from Γ", "0.81 Å⁻¹ from Γ"], "gap_eV": 2.214, "least_direct_gap_eV": 2.674, "vacuum_rise_from_far_to_facing_side_eV": -0.0, "before_relaxing": {"symbols": ["Pd", "Pd", "S", "S", "S", "S"], "cell": [[5.4168, 0.0, 0.0], [0.0, 5.5388, 0.0], [0.0, 0.0, 15.3176]], "positions": [[0.0, 0.0, 7.6588], [2.7084, 2.7694, 7.6588], [2.112552, -0.636962, 7.0], [-2.112552, 0.636962, 8.3176], [0.595848, 2.132438, 7.0], [-0.595848, -2.132438, 8.3176]]}, "relaxed": {"symbols": ["Pd", "Pd", "S", "S", "S", "S"], "cell": [[5.40475, 0.0, 0.0], [0.0, 5.522563, 0.0], [0.0, 0.0, 15.2937]], "positions": [[0.0, 0.0, 7.64685], [2.702375, 2.761282, 7.64685], [2.150235, 4.914822, 7.0], [3.254515, 0.607741, 8.2937], [0.55214, 2.15354, 7.0], [4.85261, 3.369023, 8.2937]]}}, "alignment": "type II, with electrons in BiTeI and holes in PdS₂, 0.84 eV apart", "barriers_from_first_into_second_eV": {"electron": 1.374, "hole": -0.134}, "stack": {"principal_strains": [[-0.0037, -0.0119], [0.0124, 0.0037]], "spacing_A": 3.288, "rigid_binding_meV_per_A2": 13.27, "rise_of_second_sheet_by_the_dipole_eV": 0.049, "before_relaxing": {"symbols": ["I", "Bi", "Te", "I", "Bi", "Te", "I", "Bi", "Te", "I", "Bi", "Te", "I", "Bi", "Te", "I", "Bi", "Te", "I", "Bi", "Te", "I", "Bi", "Te", "I", "Bi", "Te", "I", "Bi", "Te", "I", "Bi", "Te", "I", "Bi", "Te", "I", "Bi", "Te", "I", "Bi", "Te", "I", "Bi", "Te", "Pd", "Pd", "S", "S", "S", "S", "Pd", "Pd", "S", "S", "S", "S", "Pd", "Pd", "S", "S", "S", "S", "Pd", "Pd", "S", "S", "S", "S", "Pd", "Pd", "S", "S", "S", "S", "Pd", "Pd", "S", "S", "S", "S", "Pd", "Pd", "S", "S", "S", "S", "Pd", "Pd", "S", "S", "S", "S"], "cell": [[15.580001, 0.0, 0.0], [-0.469686, 15.572919, 0.0], [0.0, 0.0, 22.619084]], "positions": [[5.499592, 12.8044, 10.788384], [3.716293, 14.534724, 8.710632], [3.096911, 12.11227, 7.0], [9.685571, 11.766205, 10.788384], [7.902273, 13.49653, 8.710632], [7.28289, 11.074075, 7.0], [13.871551, 10.728011, 10.788384], [12.088252, 12.458335, 8.710632], [11.46887, 10.035881, 7.0], [2.477529, 9.689816, 10.788384], [0.69423, 11.420141, 8.710632], [0.074848, 8.997686, 7.0], [6.663508, 8.651621, 10.788384], [4.88021, 10.381946, 8.710632], [4.260827, 7.959491, 7.0], [10.849488, 7.613427, 10.788384], [9.066189, 9.343751, 8.710632], [8.446806, 6.921297, 7.0], [15.035467, 6.575232, 10.788384], [13.252169, 8.305557, 8.710632], [12.632786, 5.883102, 7.0], [3.641445, 5.537038, 10.788384], [1.858147, 7.267362, 8.710632], [1.238764, 4.844908, 7.0], [7.827424, 4.498843, 10.788384], [6.044126, 6.229168, 8.710632], [5.424743, 3.806713, 7.0], [12.013404, 3.460648, 10.788384], [10.230106, 5.190973, 8.710632], [9.610723, 2.768518, 7.0], [0.619382, 2.422454, 10.788384], [14.416085, 4.152778, 8.710632], [13.796702, 1.730324, 7.0], [4.805361, 1.384259, 10.788384], [3.022063, 3.114584, 8.710632], [2.40268, 0.692129, 7.0], [8.991341, 0.346065, 10.788384], [7.208042, 2.076389, 8.710632], [6.118974, 15.226854, 7.0], [12.707634, 14.880789, 10.788384], [11.394022, 1.038195, 8.710632], [10.304953, 14.188659, 7.0], [1.313612, 13.842594, 10.788384], [0.0, 0.0, 8.710632], [14.490933, 13.150464, 7.0], [11.642736, 11.849689, 14.972234], [11.760158, 7.956459, 14.972234], [13.710725, 6.836008, 15.619084], [9.809591, 9.076911, 14.325384], [12.821481, 9.933787, 15.619084], [10.698835, 5.979132, 14.325384], [3.852736, 11.849689, 14.972234], [3.970158, 7.956459, 14.972234], [5.920725, 6.836008, 15.619084], [2.01959, 9.076911, 14.325384], [5.031481, 9.933787, 15.619084], [2.908834, 5.979132, 14.325384], [7.865158, 7.956459, 14.972234], [7.982579, 4.063229, 14.972234], [9.933146, 2.942778, 15.619084], [6.032012, 5.183681, 14.325384], [9.043903, 6.040557, 15.619084], [6.921256, 2.085902, 14.325384], [11.877579, 4.06323, 14.972234], [11.995001, 0.17, 14.972234], [13.475882, 14.622468, 15.619084], [10.044434, 1.290451, 14.325384], [13.056324, 2.147327, 15.619084], [10.463991, 13.765591, 14.325384], [0.075157, 7.956459, 14.972234], [0.192579, 4.063229, 14.972234], [2.143146, 2.942778, 15.619084], [13.822013, 5.183681, 14.325384], [1.253902, 6.040557, 15.619084], [14.711256, 2.085902, 14.325384], [4.087579, 4.06323, 14.972234], [4.205001, 0.17, 14.972234], [5.685882, 14.622468, 15.619084], [2.254433, 1.290451, 14.325384], [5.266324, 2.147327, 15.619084], [2.673991, 13.765591, 14.325384], [8.100001, 0.17, 14.972234], [7.747736, 11.849689, 14.972234], [9.698303, 10.729238, 15.619084], [5.797169, 12.97014, 14.325384], [8.80906, 13.827017, 15.619084], [6.686413, 9.872362, 14.325384], [0.31, 0.17, 14.972234], [-0.042264, 11.849689, 14.972234], [1.908303, 10.729238, 15.619084], [13.587169, 12.97014, 14.325384], [1.019059, 13.827017, 15.619084], [14.476413, 9.872362, 14.325384]]}, "relaxed": {"symbols": ["I", "Bi", "Te", "I", "Bi", "Te", "I", "Bi", "Te", "I", "Bi", "Te", "I", "Bi", "Te", "I", "Bi", "Te", "I", "Bi", "Te", "I", "Bi", "Te", "I", "Bi", "Te", "I", "Bi", "Te", "I", "Bi", "Te", "I", "Bi", "Te", "I", "Bi", "Te", "I", "Bi", "Te", "I", "Bi", "Te", "Pd", "Pd", "S", "S", "S", "S", "Pd", "Pd", "S", "S", "S", "S", "Pd", "Pd", "S", "S", "S", "S", "Pd", "Pd", "S", "S", "S", "S", "Pd", "Pd", "S", "S", "S", "S", "Pd", "Pd", "S", "S", "S", "S", "Pd", "Pd", "S", "S", "S", "S", "Pd", "Pd", "S", "S", "S", "S"], "cell": [[15.580001, 0.0, 0.0], [-0.469686, 15.572919, 0.0], [0.0, 0.0, 22.499292]], "positions": [[5.493925, 12.708839, 10.7951], [3.71647, 14.513106, 8.782923], [3.115688, 12.114551, 7.017788], [9.677745, 11.707455, 10.909317], [7.918832, 13.455217, 8.764381], [7.340328, 11.047617, 6.9954], [13.90469, 10.753242, 10.844252], [12.096981, 12.473861, 8.830585], [11.517147, 10.070467, 7.076119], [2.555601, 9.701665, 10.807431], [0.722987, 11.421823, 8.748341], [0.117555, 8.995985, 7.029022], [6.693643, 8.58393, 10.819106], [4.917467, 10.342907, 8.69046], [4.302953, 7.890401, 6.995402], [10.929545, 7.635293, 10.851719], [9.102535, 9.332682, 8.762857], [8.531006, 6.888335, 7.049082], [15.142772, 6.644531, 10.920187], [13.305355, 8.313384, 8.77451], [12.665001, 5.874605, 7.096714], [3.727615, 5.511687, 10.811554], [1.902417, 7.259215, 8.755509], [1.226319, 4.816107, 7.089633], [7.88345, 4.472283, 10.915371], [6.098203, 6.192234, 8.736205], [5.462213, 3.746332, 7.040733], [12.044156, 3.451427, 11.00298], [10.268521, 5.177587, 8.831291], [9.621107, 2.752894, 7.128329], [0.700649, 2.453212, 10.888907], [14.434734, 4.170308, 8.872131], [13.772409, 1.767412, 7.153184], [4.797899, 1.327223, 10.921023], [3.056412, 3.087137, 8.773427], [2.375201, 0.668729, 7.070978], [8.944632, 0.225173, 10.899208], [7.212183, 2.050721, 8.829669], [6.120876, 15.219193, 7.081743], [12.721672, 14.897263, 10.971313], [11.397802, 1.037955, 8.884479], [10.326398, 14.234341, 7.09818], [1.292786, 13.815128, 10.884678], [0.00254, 0.001586, 8.836476], [14.473357, 13.185956, 7.089031], [11.624556, 11.860609, 14.700821], [11.722339, 7.965158, 14.748042], [13.644647, 6.836707, 15.426668], [9.767351, 9.081325, 14.123788], [12.74864, 9.946068, 15.409749], [10.673, 5.980909, 14.131741], [3.831096, 11.854989, 14.938398], [3.947857, 7.970942, 14.914314], [5.908371, 6.849566, 15.466497], [1.98913, 9.069867, 14.352711], [5.003799, 9.942351, 15.566273], [2.872196, 6.019765, 14.243696], [7.834714, 7.971797, 14.797272], [7.959364, 4.083378, 14.74359], [9.904924, 2.968817, 15.385084], [5.998862, 5.210347, 14.155543], [9.004065, 6.052169, 15.401603], [6.915151, 2.105944, 14.108786], [11.84723, 4.064921, 14.735942], [11.973907, 0.182994, 14.670893], [13.448452, 14.646766, 15.303766], [10.022264, 1.315564, 14.096492], [13.02116, 2.145352, 15.344463], [10.448779, 13.776427, 14.057864], [0.039372, 7.94116, 14.90054], [0.159572, 4.063288, 14.73659], [2.112007, 2.952588, 15.358514], [13.790123, 5.185461, 14.13562], [1.187632, 6.008973, 15.497757], [14.685227, 2.096528, 14.061237], [4.05551, 4.083048, 14.759644], [4.200301, 0.187294, 14.799669], [5.68768, 14.699699, 15.491702], [2.257522, 1.271557, 14.109921], [5.238295, 2.182937, 15.371943], [2.701005, 13.756488, 14.250777], [8.086484, 0.194494, 14.743862], [7.734799, 11.87493, 14.827509], [9.69158, 10.763599, 15.380974], [5.766164, 12.972748, 14.307135], [8.809624, 13.863498, 15.371447], [6.648115, 9.902342, 14.258393], [0.287253, 0.181337, 14.689784], [-0.059919, 11.858181, 14.825015], [1.865981, 10.775771, 15.567893], [13.592424, 12.940044, 14.087369], [0.959489, 13.863371, 15.414341], [14.493998, 9.855347, 14.255426]]}}, "notes_on_the_results": {"warnings": ["One barrier is too near zero for this method to settle the type of alignment."]}, "run_times": ["HSE06 bands of a free sheet in our DFT code, on 12×12 k-points (3 atoms): 35 s on 16 vCPUs (Intel Xeon).", "HSE06 bands of a free sheet with spin–orbit coupling in our DFT code, on 12×12 k-points (3 atoms): 598 s on 16 vCPUs (Intel Xeon).", "r²SCAN bands of a free sheet with spin–orbit coupling in our DFT code, on 24×24 k-points (3 atoms): 79 s on 16 vCPUs (Intel Xeon).", "relaxation in r²SCAN+rVV10, in our DFT code (93 atoms): 127 s on 16 vCPUs (AMD EPYC).", "single point in r²SCAN+rVV10, in our DFT code, 3 runs (45 to 93 atoms): 27 to 51 s each on 16 vCPUs (AMD EPYC)."]}